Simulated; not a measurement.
{"formula": "CrSeS", "space_group": "P-3m1", "property": "electronic permittivity and Born charges", "method": {"name": "HSE06 perturbation theory, with the ions held, on the structure from r²SCAN+rVV10, in its magnetic order and averaged over that order's domains", "program": "dft", "known_error": "In our tests of HSE06 on 15 magnetic insulators, beside four in which it gave no value or didn't finish, the electronic permittivity was typically 6% from the measured one, and no crystal's mean error was much over 10%, except in two compounds of Eu, whose values were 20 and 51% too high, but no tested crystal was made of layers or chains."}, "notes": ["The indices and the reflectance, at normal incidence, hold well below the gap and above the vibrations, and the polarisability is by Clausius and Mossotti's relation. A single permittivity is a mean over directions, and the single index and the reflectance follow from the mean electronic permittivity. The principal indices are listed lowest first, and the birefringence is their spread.", "Tensors have x along a and y in the plane of a and b, and a Born tensor is that of the atom at its site's listed position, with a row for each direction of the field.", "The structure's stability wasn't tested in HSE06.", "The remaining notes are on the crystal's structure and ground state.", "Without a U, the gap in r²SCAN+rVV10 of a compound with moments on an open d shell can be several times too narrow.", "r²SCAN+rVV10 can choose the wrong magnetic order, or give one to a crystal that really has none."], "caution": "Some of these results are doubtful; see the notes after them.", "values": {"electronic_permittivity": 26.5, "refractive_index": 5.14, "principal_refractive_indices": [2.6, 6.026, 6.026], "birefringence": 3.426, "reflectance_below_the_gap": 0.455, "electronic_polarisability_Å3_per_formula_unit": 12.0, "electronic_permittivity_tensor": [[36.3, 0, 0], [0, 36.3, 0], [0, 0, 6.76]], "born_charges_e": [{"site": "Cr", "mean": -1.51, "tensor": [[-2.11, 0, 0], [0, -2.11, 0], [0, 0, -0.33]]}, {"site": "Se", "mean": 1.03, "tensor": [[1.42, 0, 0], [0, 1.42, 0], [0, 0, 0.27]]}, {"site": "S", "mean": 0.48, "tensor": [[0.69, 0, 0], [0, 0.69, 0], [0, 0, 0.06]]}]}, "structure": {"cell": {"a": 3.214, "c": 12.527}, "sites": [["Cr", "2c", 0, 0, 0.2341], ["Se", "2d", "1/3", "2/3", 0.3635], ["S", "2d", "1/3", "2/3", 0.1224]], "relaxed_in": "r²SCAN+rVV10", "starting_structure": "a calculated one from the Open Quantum Materials Database"}, "ground_state": {"method": "r²SCAN+rVV10", "program": "dft", "energy_above_hull_meV_per_atom": 205, "magnetic_order": "antiferromagnetic", "kind_of_order_is_decided_in_this_method": false}, "notes_on_the_results": {"notes": ["Those differ slightly, which adds to the error of any difference between the runs, and can by itself fail a check.", "The field's first k-mesh was too coarse, so HSE06's response is from a finer one.", "Where the gap without exact exchange is narrow or closed, as it is here, HSE06's electronic permittivity can be far off.", "The remaining notes are on the crystal's structure and ground state.", "The magnetic order is undecided, since the states that were compared may fill their orbitals differently.", "In its magnetic order, a distortion strains the crystal by up to 0.7% and shifts atoms by up to 0.02 Å, which is averaged out in the structure that is given."]}, "run_times": {"this_property": ["HSE06 single point (24 atoms, 25 k-points, spin-polarised): 68 s on 16 vCPUs (AMD EPYC).", "HSE06 DFPT permittivity and Born charges with their ground state (24 atoms, 25 k-points, spin-polarised): 3.5 h on 32 vCPUs (Intel Xeon).", "PBEsol+U single point, 10 runs (24 atoms, spin-polarised): from 12 s (12 k-points, light settings) to 42 s (25 k-points) on 4 vCPUs (Intel Xeon), summing to 4.1 min.", "PBEsol+U single point (24 atoms, 80 k-points, spin-polarised): 31 s on 16 vCPUs (Intel Xeon).", "PBEsol+U search for the lowest filling of the orbitals, 2 runs (24 atoms, 9 k-points, spin-polarised, light settings): 22 to 23 s each on 4 vCPUs (Intel Xeon).", "PBEsol+U single point with band energies, 3 runs (24 atoms, 80 k-points, spin-polarised): from 35 s (bands at 30 k-points) to 2.0 min (bands at 109 k-points) on 16 vCPUs (Intel Xeon), summing to 3.7 min.", "HSE06 DFPT permittivity and Born charges with their ground state (24 atoms, 100 k-points, further k-points of its own for the field's response, spin-polarised): 4.1 h on 32 vCPUs (Intel Xeon).", "Together these used 246 vCPU-hours."]}}